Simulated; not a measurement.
{"formula": "CaAu11Sn", "space_group": "C2/m", "property": "electric field gradients and quadrupole couplings", "method": {"name": "r²SCAN", "program": "dft", "known_error": "These runs use's own PAW data, which differ from the ground state's."}, "notes": ["The gradients are for atoms at rest. Vzz is the tensor's principal value of largest size. A coupling is the size of eQVzz/h, for the isotope's tabulated quadrupole moment Q (Stone, IAEA, INDC(NDS)-0833, 2021). A site's number counts its element's sites in the structure's order.", "Spin–orbit coupling is left out, which can move the gradients at and beside Au and Sn. In our tests it moved some heavy elements' by next to nothing, and Bi's in Bi₂Se₃ by over half."], "caution": "Some of these results are doubtful; see the notes after them.", "values": {"sites": {"Ca": {"Vzz_1e21_V_per_m2": -0.25, "asymmetry": 0.93, "isotope": "43Ca", "quadrupole_coupling_size_MHz": 0.249, "highest_NQR_line_MHz": 0.048}, "Au1": {"Vzz_1e21_V_per_m2": 8.12, "asymmetry": 0.59, "Vzz_axis": "at 34° to its shortest bond (to Sn)", "isotope": "197Au", "quadrupole_coupling_size_MHz": 107, "highest_NQR_line_MHz": 56.8}, "Au2": {"Vzz_1e21_V_per_m2": 19.2, "asymmetry": 0.83, "Vzz_axis": "at 71° to its shortest bond (to Au)", "isotope": "197Au", "quadrupole_coupling_size_MHz": 254, "highest_NQR_line_MHz": 141}, "Au3": {"Vzz_1e21_V_per_m2": -17.7, "asymmetry": 0.18, "Vzz_axis": "at 26° to its shortest bond (to Au)", "isotope": "197Au", "quadrupole_coupling_size_MHz": 234, "highest_NQR_line_MHz": 118}, "Au4": {"Vzz_1e21_V_per_m2": -11.9, "asymmetry": 0.76, "Vzz_axis": "at 17° to its shortest bond (to Au)", "isotope": "197Au", "quadrupole_coupling_size_MHz": 157, "highest_NQR_line_MHz": 85.8}, "Sn": {"Vzz_1e21_V_per_m2": -8.05, "asymmetry": 0.48}}}, "structure": {"cell": {"a": 5.599, "b": 12.907, "c": 7.503, "beta": 110.54}, "sites": [["Ca", "2a", 0, 0, 0], ["Au", "2c", 0, 0, 0.5], ["Au", "4e", 0.25, 0.25, 0], ["Au", "8j", 0.0984, 0.3927, 0.2124], ["Au", "8j", 0.157, 0.1763, 0.3394], ["Sn", "2d", 0, 0.5, 0.5]], "relaxed_in": "r²SCAN", "starting_structure": "a calculated one from the Alexandria database"}, "ground_state": {"method": "r²SCAN", "program": "dft", "energy_above_hull_meV_per_atom": 53, "magnetic_order": "none"}, "notes_on_the_results": {"notes": ["By Löwdin's projections in the DFT code, Au2's d orbitals hold 9.74 electrons, and dxy + dx²−y² − (dxz + dyz)/2 − dz² is −0.02, with z along the axis of Vzz; Au3's d orbitals hold 9.74 electrons, and dxy + dx²−y² − (dxz + dyz)/2 − dz² is +0.05, with z along the axis of Vzz; Au4's d orbitals hold 9.79 electrons, and dxy + dx²−y² − (dxz + dyz)/2 − dz² is +0.02, with z along the axis of Vzz. These counts move charge from anions to cations, so they compare only between sites with like neighbours, and to about 0.03 electron. A positive imbalance makes Vzz more positive, but uneven p orbitals, which aren't counted, often outweigh it.", "The gradient at Au1, Au2, Au3 and Au4 is less sure than the known error says. Those of linear gold(I) were 11 to 38% too small, and those of square-planar gold(III) up to 1.9 mm/s off, most of all where the measured one is near zero.", "At Ca and Sn, a coarser mesh of k-points may change the gradient by up to a quarter, or by 0.04 × 10²¹ V/m² where it is small.", "Where the asymmetry is near 1, Vzz's sign and axis say little."]}, "run_times": {"this_property": ["r²SCAN single point with electric field gradients (13 atoms, 756 k-points): 1.9 min on 16 vCPUs (Intel Xeon).", "r²SCAN single point with electric field gradients on a coarser k-mesh as a check (13 atoms, 384 k-points): 2.2 min on 4 vCPUs (Intel Xeon).", "r²SCAN single point (13 atoms, 384 k-points): 28 s on 16 vCPUs (AMD EPYC).", "Together these used 47 vCPU-minutes."]}}